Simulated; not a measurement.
{"series": "Al(CH3CH(CH2)CH3)(dmap)* (CH3CH(CH2)CH3 is isobutyl, C4H9) (dmap is 1-dimethylamino-2-propoxide, C5H12NO), on the clean faces of conductors", "what_changes": "the face", "about": "These values are gathered from the members' own records, and the series may have further members that aren't given here. A pair of members is compared in the methods that have both. The methods disagree on it if two put it in opposite orders, each by more than any stated margin, and it's otherwise too close to tell if one is within that margin. Signs are counted likewise. A percentage is null where the mean size is within the margin. Agreement between methods doesn't show that they're right.", "quantities": [{"quantity": "the energy of Al(solid) + 9 CH4(g) + H2O(g) + NH3(g) → Al(CH3CH(CH2)CH3)(dmap)* + 10 H2(g), in eV", "methods_and_checks": ["Plane-wave PAW DFT. rev-vdW-DF2 made the structures and vibrations, from starts that learned potentials proposed, and r²SCAN+rVV10, optB88-vdW and RPBE are single points on those structures. optB88-vdW is close kin to rev-vdW-DF2, so their agreement shows little, and RPBE has no dispersion, so it binds large fragments too weakly. A star marks what is adsorbed. Each fragment is alone in its cell on a clean face, where a film that grows is crowded and rough. Energies are electronic, with no zero-point energy unless they say so. Against 9 binding energies of H, O and small molecules on Ru, Rh and Ir, derived from measurements, the mean absolute error was 0.33 eV (29% of the mean size) in rev-vdW-DF2, 0.49 (43%) in r²SCAN+rVV10, 0.33 (29%) in optB88-vdW and 0.29 (25%) in RPBE. In rev-vdW-DF2, all of them were too strong. RPBE's error is mostly that of NH₃ and two alkanes, which it binds too weakly or not at all. In rev-vdW-DF2, 7 differences between them of over 0.2 eV (0.61 on average) were 25% off, and 100% had the right sign. So rev-vdW-DF2 missed our pass mark (0.2 eV and 25%, with differences under 50% off and 85% right in sign). Trends between faces are barely tested. No measured case had a halogen, a precursor or a large ligand, or was on Mo or a compound. In all 26 whole reactions that were checked against tabulated enthalpies (of metal halides, carbonyls and RuO₄), all four methods put the way from the gaseous precursor to the film too far uphill, by a mean 1.6 to 1.9 eV a molecule (47% to 57% of the mean size). Their spread doesn't show this error, and how it's shared among the steps is unknown."], "members": [{"member": "NiAl(100)", "rev-vdW-DF2": 3.37, "r²SCAN+rVV10": 4.05, "optB88-vdW": 2.99, "RPBE": 6.94}, {"member": "NiAl(110)", "rev-vdW-DF2": 3.61, "r²SCAN+rVV10": 4.23, "optB88-vdW": 3.22, "RPBE": 7.25}, {"member": "Ni₂Al₃(10-11)", "rev-vdW-DF2": 3.76, "r²SCAN+rVV10": 4.53, "optB88-vdW": 3.35, "RPBE": 7.19}, {"member": "η₂-CuAl(001)", "rev-vdW-DF2": 3.8, "r²SCAN+rVV10": 4.53, "optB88-vdW": 3.32, "RPBE": 7.41}, {"member": "θ-CuAl₂(001)", "rev-vdW-DF2": 4.01, "r²SCAN+rVV10": 4.79, "optB88-vdW": 3.59, "RPBE": 7.45}, {"member": "θ-CuAl₂(101)", "rev-vdW-DF2": 3.93, "r²SCAN+rVV10": 4.42, "optB88-vdW": 3.56, "RPBE": 7.42}], "agreement": {"margin": 0.05, "all methods but RPBE": {"on_each_member's_sign": {"agree": 6, "disagree": 0}, "on_each_pair's_order": {"agree": 11, "disagree": 2, "too_close_to_tell": 2}}, "all methods": {"on_each_member's_sign": {"agree": 6, "disagree": 0}, "on_each_pair's_order": {"agree": 9, "disagree": 3, "too_close_to_tell": 3}}, "r²SCAN+rVV10 against rev-vdW-DF2": {"on_each_member's_sign": {"agree": 6, "disagree": 0}, "on_each_pair's_order": {"agree": 12, "disagree": 2, "too_close_to_tell": 1}, "mean_difference": 0.678, "mean_absolute_difference_as_percent_of_the_mean_size": 18.1, "mean_absolute_difference_in_changes_between_members_as_percent_of_their_mean_size": 46.4}, "optB88-vdW against rev-vdW-DF2": {"on_each_member's_sign": {"agree": 6, "disagree": 0}, "on_each_pair's_order": {"agree": 13, "disagree": 0, "too_close_to_tell": 2}, "mean_difference": -0.408, "mean_absolute_difference_as_percent_of_the_mean_size": 10.9, "mean_absolute_difference_in_changes_between_members_as_percent_of_their_mean_size": 16.4}, "RPBE against rev-vdW-DF2": {"on_each_member's_sign": {"agree": 6, "disagree": 0}, "on_each_pair's_order": {"agree": 10, "disagree": 1, "too_close_to_tell": 4}, "mean_difference": 3.53, "mean_absolute_difference_as_percent_of_the_mean_size": 94.2, "mean_absolute_difference_in_changes_between_members_as_percent_of_their_mean_size": 39.0}}}]}